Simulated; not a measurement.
{"reaction": "Pb(NEt2)4 → PbH(NEt2)3 + EtN=CHMe", "what": "β-Hydride elimination from NEt2 in tetrakis(diethylamido)lead, in the gas", "ligands": {"NEt2": "diethylamido"}, "about": "Each species is calculated as one uncharged molecule in vacuum, in its lowest form found, whatever its form in a real solid, liquid or vapour. Molecules are chosen to fill series, and some have never been made.", "series": ["β-Hydride elimination from NEt2 in M(NEt2)4, in the gas", "β-Hydride elimination from X in PbX4, in the gas"], "method": {"program": "The DFT code, in Gaussian basis sets, with all electrons and scalar relativity (X2C).", "structures": "Shapes, conformers and spins were searched with the learned potential OrbMol-v2. The lowest few of each spin were then relaxed in PBE0-D3(BJ), which also gave the harmonic vibrations. That used x2c-TZVPPall on C and H, and the energies' basis on other atoms.", "energies": "Single points on those structures, each with a search for lower electronic states, in x2c-TZVPPall (quadruple zeta from K on) with added diffuse functions, and with no counterpoise correction. Open shells are unrestricted, and so is a singlet where that lowers it. Each species has the spin that is lowest in ωB97M-V, which is the main method. ωB97M(2) is a double hybrid.", "thermal_terms": "An ideal gas at 1 bar, of rigid rotors with PBE0-D3(BJ)'s unscaled harmonic vibrations. The entropy of modes under about 100 cm⁻¹ is damped by Grimme's formula. Only one conformer counts, so entropies and free energies of floppy molecules are rough. All the methods share these terms, and the spin–orbit shift.", "charges_and_bond_orders": "Intrinsic charges and spin populations come from the DFT code's own form of intrinsic atomic orbitals, and bond orders are Wiberg–Mayer indices in similar orbitals.", "spin_orbit_coupling": "Its shift is that of self-consistent two-component PBE0, in a triple-zeta basis with spin–orbit core potentials on heavy atoms. A light degenerate radical has its first-order lowering instead, and a free F, Cl or Br atom has its hydride's shift plus that lowering (an atom's from the DFT code's built-in PBE atom)."}, "check_against_measurements": "This kind of step is unchecked, as the check had no such case. On 16 measured enthalpies of reductive elimination (of H2, CH4, SiH4 or a halogen, mostly from groups 13 and 14), ωB97M-V is off by a mean of 11 kJ/mol (3.7%), and passes the marks that were set beforehand.", "check_of_the_search": "Of 139 random reactions that were searched again, with 2.5 times the effort and other random starts, 0 of 263 species and 2 of 32 saddles came out over 4 kJ/mol lower. The largest fall in a barrier was 41 kJ/mol (13%). The reaction enthalpies moved by a mean of 0.1 kJ/mol (0.04%). That leaves out 1 whose repeat hadn't ended.", "products_less_reactants": {"enthalpy_at_298_K_kJ_per_mol": {"ωB97M-V": 53.2, "PBE0-D3(BJ)": 59.7, "r²SCAN-D4": 59.0, "ωB97M(2)": 60.4}, "agreement": "The 4 values agree on its sign. They span 7 kJ/mol, or 14% of ωB97M-V's.", "its_parts_kJ_per_mol": {"ωB97M-V electronic energy": 75.1, "spin–orbit shift": -1.8, "PBE0-D3(BJ) zero-point energy": -21.1, "heating to 298 K": 1.0}, "PBE0-D3(BJ)_entropy_at_298_K_J_per_mol_K": 209, "ωB97M-V_Gibbs_energy_at_1_bar_kJ_per_mol": {"298 K": -9, "500 K": -53, "700 K": -97}, "D3(BJ)_dispersion's_part_of_PBE0's_value_kJ_per_mol": 37.4}, "barrier": {"path": "One step, in the reactant's spin, in which a hydrogen moves from the ligand's β carbon to the centre, through a four-membered ring. No other mechanism was searched, and one may be faster.", "no_result": "The learned potential OrbMol-v2 found a saddle point, but neither PBE0-D3(BJ) nor ωB97M-V gave one from it that joins these reactants and products. That doesn't show that there is none."}, "species": [{"species": "Pb(NEt2)4", "name": "tetrakis(diethylamido)lead", "formula": "C16H40N4Pb", "spin": "singlet", "starts_relaxed": {"by the learned potential": 56, "by DFT, until clearly higher": 2}, "in_PBE0-D3(BJ)": {"bonds_to_the_centre": [{"ligand": "NEt2", "count": 4, "distances_Å": {"Pb–N": 2.153}, "bond_order": 0.75, "relaxed_force_constant_N_per_m": 182, "ligand's_intrinsic_charge_e": -0.31}], "angles_degrees": {"N–Pb–N": [100, 107, 108, 109, 114, 118]}, "centre's_charge_e": {"intrinsic": 1.21, "Bader": 1.68}, "dipole_moment_D": 0.3, "highest_filled_level_eV": -5.54, "orbital_gap_eV": 4.19, "zero_point_energy_kJ_per_mol": 1453.5, "entropy_at_298_K_J_per_mol_K": 802, "strongest_harmonic_infrared_bands_[cm⁻¹,km/mol]": [[1066, 147], [2947, 306], [2955, 183], [3043, 130], [3129, 138]], "atoms_Å": "Pb 0.000 0.000 0.000; C -2.239 -0.500 3.643; C -0.993 -0.716 2.798; N -1.315 -0.969 1.403; C -1.620 -2.362 1.154; C -2.085 -2.634 -0.260; H -2.797 0.366 3.281; H -1.971 -0.326 4.689; H -2.905 -1.364 3.610; H -0.404 -1.545 3.222; H -0.359 0.171 2.872; H -0.768 -3.020 1.396; H -2.424 -2.660 1.840; H -2.279 -3.699 -0.399; H -3.001 -2.087 -0.485; H -1.335 -2.345 -1.003; C 0.710 1.570 -2.927; C -0.685 1.783 -2.381; N -1.208 0.628 -1.677; C -2.611 0.803 -1.324; C -3.535 0.410 -2.465; H 1.070 2.475 -3.419; H 1.429 1.326 -2.137; H 0.727 0.756 -3.651; H -0.703 2.693 -1.757; H -1.354 1.994 -3.225; H -2.846 0.191 -0.450; H -2.817 1.845 -1.026; H -3.344 1.002 -3.362; H -4.581 0.560 -2.185; H -3.391 -0.641 -2.721; C 2.454 -1.965 -2.956; C 1.235 -1.865 -2.054; N 1.566 -1.268 -0.767; C 2.047 -2.260 0.178; C 2.518 -1.665 1.486; H 2.858 -0.971 -3.157; H 2.191 -2.432 -3.908; H 3.246 -2.562 -2.499; H 0.473 -1.260 -2.552; H 0.792 -2.866 -1.924; H 1.293 -3.041 0.374; H 2.893 -2.778 -0.291; H 3.345 -0.974 1.325; H 2.850 -2.453 2.163; H 1.721 -1.116 1.998; C 2.938 1.826 0.449; C 1.631 2.571 0.598; N 0.567 1.745 1.136; C -0.629 2.522 1.443; C -0.507 3.274 2.759; H 2.844 0.968 -0.223; H 3.275 1.454 1.418; H 3.708 2.485 0.044; H 1.787 3.407 1.292; H 1.355 3.036 -0.364; H -0.870 3.233 0.636; H -1.488 1.848 1.517; H -1.428 3.821 2.971; H -0.323 2.576 3.578; H 0.310 3.997 2.742"}}, {"species": "PbH(NEt2)3", "name": "tris(diethylamido)hydridolead", "formula": "C12H31N3Pb", "spin": "singlet", "starts_relaxed": {"by the learned potential": 48, "by DFT, until clearly higher": 3}, "in_PBE0-D3(BJ)": {"bonds_to_the_centre": [{"ligand": "H", "count": 1, "distances_Å": {"Pb–H": 1.777}, "bond_order": 0.82, "relaxed_force_constant_N_per_m": 171, "ligand's_intrinsic_charge_e": -0.13}, {"ligand": "NEt2", "count": 2, "distances_Å": {"Pb–N": 2.148}, "bond_order": 0.78, "relaxed_force_constant_N_per_m": 191, "ligand's_intrinsic_charge_e": -0.3}, {"ligand": "NEt2", "count": 1, "distances_Å": {"Pb–N": 2.137}, "bond_order": 0.78, "relaxed_force_constant_N_per_m": 200, "ligand's_intrinsic_charge_e": -0.31}], "angles_degrees": {"H–Pb–N": [111, 113, 114], "N–Pb–N": [105, 108]}, "centre's_charge_e": {"intrinsic": 1.06, "Bader": 1.53}, "dipole_moment_D": 0.86, "highest_filled_level_eV": -5.88, "orbital_gap_eV": 4.84, "zero_point_energy_kJ_per_mol": 1104.4, "entropy_at_298_K_J_per_mol_K": 680, "strongest_harmonic_infrared_bands_[cm⁻¹,km/mol]": [[1720, 244], [2915, 198], [2949, 163], [3119, 125], [3130, 117]], "atoms_Å": "Pb 0.000 0.000 0.000; H -1.448 -0.997 -0.261; C 3.266 0.941 -0.038; C 2.940 -0.489 -0.414; N 1.703 -0.590 -1.169; C 1.549 -1.879 -1.819; C 0.459 -1.868 -2.871; H 3.361 1.564 -0.928; H 2.493 1.377 0.601; H 4.203 0.985 0.519; H 2.946 -1.114 0.492; H 3.740 -0.875 -1.060; H 2.505 -2.105 -2.311; H 1.381 -2.711 -1.113; H 0.424 -2.823 -3.399; H 0.643 -1.075 -3.597; H -0.530 -1.705 -2.435; C 0.494 -2.561 2.166; C 0.095 -1.229 2.768; N 0.652 -0.110 2.038; C 0.602 1.141 2.774; C 1.738 1.253 3.779; H 1.581 -2.648 2.121; H 0.105 -2.683 1.150; H 0.101 -3.389 2.758; H -1.006 -1.177 2.858; H 0.475 -1.188 3.795; H -0.361 1.269 3.295; H 0.673 1.972 2.067; H 1.684 2.204 4.316; H 1.706 0.453 4.521; H 2.701 1.197 3.268; C 0.835 3.901 -1.644; C 0.314 2.475 -1.719; N -0.309 2.062 -0.468; C -1.696 2.480 -0.381; C -2.284 2.287 1.000; H 1.283 4.197 -2.596; H 0.039 4.613 -1.416; H 1.593 3.983 -0.863; H -0.389 2.382 -2.563; H 1.145 1.803 -1.945; H -1.741 3.547 -0.630; H -2.333 1.975 -1.129; H -2.288 1.234 1.299; H -1.714 2.843 1.744; H -3.320 2.629 1.026"}}, {"species": "EtN=CHMe", "name": "N-ethylethanimine", "formula": "C4H9N", "smiles": "CC=NCC", "spin": "singlet"}], "run_times": ["search over shapes, conformers and spins, with the learned potential OrbMol-v2, 3 runs (14 to 61 atoms): 39 to 2,159 s each on 4 vCPUs (AMD EPYC, Intel Xeon).", "PBE0-D3(BJ) relaxations and vibrations, in the DFT code, 2 runs (47 to 61 atoms): 624 to 2,344 s each on 32 vCPUs (AMD EPYC, Intel Xeon).", "single points in four functionals, with PBE0's charges and bond orders, in the DFT code, 2 runs (47 to 61 atoms): 444 to 817 s each on 32 vCPUs (Intel Xeon).", "PBE0-D3(BJ) relaxations and vibrations, in the DFT code (14 atoms): 23 s on 4 vCPUs (AMD EPYC).", "single points in four functionals, with PBE0's charges and bond orders, in the DFT code (14 atoms): 47 s on 4 vCPUs (AMD EPYC).", "PBE0 single points without and with spin–orbit coupling, in the DFT code (61 atoms): 59 s on 32 vCPUs (Intel Xeon).", "PBE0 single points without and with spin–orbit coupling, in the DFT code (47 atoms): 58 s on 16 vCPUs (AMD EPYC).", "PBE0 single points without and with spin–orbit coupling, in the DFT code (14 atoms): 5 s on 4 vCPUs (AMD EPYC).", "search for the saddle point, with the learned potential OrbMol-v2 (61 atoms): 4,417 s on 4 vCPUs (AMD EPYC).", "PBE0-D3(BJ) saddle search and vibrations, in the DFT code (61 atoms): 1,576 s on 32 vCPUs (AMD EPYC).", "ωB97M-V saddle search, relaxations and vibrations, in the DFT code (61 atoms): 26 s on one H200."]}